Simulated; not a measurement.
{"material": "amorphous Be₀.₇Si₀.₃O₁.₃ on monolayer WS₂", "family": "amorphous insulators on monolayer channels", "design": {"channel": "WS2", "host": "Be", "guest": "Si", "share": 0.3, "nitrogen": 0}, "what": "one cell of amorphous Be₀.₇Si₀.₃O₁.₃", "formula": "Be42O78Si18", "method": "Quenched from the melt with the learned potential PET-MAD, which also gave the vibrations, and relaxed with its cell in r²SCAN (our DFT code). The gap with vibrations is from one snapshot, so its difference from the gap at rest is noisy. A gap is at Γ. It passes over one filled level for every 20 anions, and up to as many empty ones that are spread over fewer than ten atoms. The optical permittivity is from r²SCAN in VASP.", "check_against_measurements": {"summary": "This method failed its check, against 20 barriers for holes by photoemission on MoS₂ and WS₂ of one or more layers. A change of insulator was 1.31 eV off (root mean square), where 0.5 was allowed and predicting no change gives 1.28. The values were 1.0 eV off, and the worst, one each of TiO₂ and ZnO, 2.5 eV. Three changes of channel on silica were 0.95 eV off, against 0.57. Six conduction edges by internal photoemission were from 0.4 eV too low to 1.4 eV too high. These figures are from before hydrogen was tethered to the anions in the melt. The channel's gap, which the barrier for electrons subtracts, is unchecked, as are the density, the permittivity and the bonds.", "properties": {}}, "caveats": ["By our own rule, a cell is partly crystallised if its cations' strongest Bragg peak is over half a perfect crystal's. Glassy ones have 0.15 to 0.4 of it, and some lie between.", "The hybrid's gaps of these glasses can miss those of real films by about 2 eV either way. Silica's is 9.9 eV against a measured 8.9 (Afanas'ev and Stesmans, 2000)."], "quench_ps": 14.4, "partly_crystallised": false, "density_g_cm3": 2.237, "optical_permittivity_zz": 2.357, "gap_ev": {"r2scan": 5.199, "hse06": 6.301, "dielectric_dependent_pbe0": 8.797, "dielectric_dependent_pbe0_with_vibrations": 8.374}, "cations": {"Be": {"anions_around": 3.5, "median_bond_angstrom": 1.593}, "Si": {"anions_around": 4.0, "median_bond_angstrom": 1.63}}, "largest_force_left_ev_angstrom": 0.06, "structure_from_learned_potential": {"lattice_angstrom": [[11.692, 0.0, 0.0], [0.0, 11.692, 0.0], [0.0, 0.0, 11.692]], "sites_fractional": [["O", 0.7882, 0.9508, 0.2943], ["O", 0.2145, 0.0955, 0.7322], ["Be", 0.0713, 0.2307, 0.5432], ["O", 0.0606, 0.5286, 0.3908], ["O", 0.8039, 0.0687, 0.4795], ["O", 0.5053, 0.8074, 0.8656], ["O", 0.8672, 0.4906, 0.4813], ["Be", 0.7141, 0.1271, 0.753], ["Be", 0.776, 0.6429, 0.2221], ["O", 0.9981, 0.317, 0.4797], ["O", 0.8337, 0.0432, 0.7592], ["Be", 0.6493, 0.6275, 0.6646], ["Be", 0.3666, 0.6019, 0.913], ["O", 0.2848, 0.0938, 0.1098], ["Si", 0.6415, 0.7075, 0.0965], ["O", 0.2551, 0.4732, 0.2845], ["Si", 0.6397, 0.7728, 0.8537], ["Be", 0.5117, 0.5782, 0.7872], ["O", 0.8424, 0.2218, 0.1923], ["Be", 0.1464, 0.5868, 0.913], ["O", 0.0268, 0.1686, 0.8489], ["Si", 0.7506, 0.3722, 0.7877], ["O", 0.5839, 0.0877, 0.4124], ["O", 0.4884, 0.5514, 0.9173], ["Be", 0.409, 0.2668, 0.6085], ["O", 0.8753, 0.6105, 0.2898], ["O", 0.1163, 0.2783, 0.6627], ["O", 0.8596, 0.4404, 0.8292], ["O", 0.4047, 0.5025, 0.4629], ["Be", 0.8786, 0.3592, 0.4635], ["Si", 0.9353, 0.5908, 0.4103], ["O", 0.3706, 0.0376, 0.3113], ["O", 0.522, 0.3325, 0.5588], ["Be", 0.0877, 0.3288, 0.1006], ["O", 0.6383, 0.4839, 0.4553], ["O", 0.2619, 0.2381, 0.2958], ["Be", 0.2512, 0.2358, 0.4319], ["Si", 0.4776, 0.1005, 0.798], ["Be", 0.8817, 0.696, 0.6238], ["Be", 0.6872, 0.8819, 0.2587], ["O", 0.4435, 0.929, 0.0465], ["O", 0.7624, 0.6285, 0.6073], ["Si", 0.238, 0.8102, 0.9043], ["O", 0.4443, 0.9242, 0.4791], ["Be", 0.4533, 0.8579, 0.1655], ["Be", 0.9636, 0.1733, 0.2101], ["O", 0.982, 0.6658, 0.712], ["Be", 0.3679, 0.3165, 0.7908], ["Be", 0.1603, 0.0985, 0.1589], ["Be", 0.4497, 0.7998, 0.9891], ["O", 0.6306, 0.6523, 0.7888], ["Be", 0.2047, 0.3897, 0.6264], ["O", 0.4581, 0.2196, 0.1832], ["Si", 0.2648, 0.93, 0.2871], ["Si", 0.2749, 0.3766, 0.9605], ["Be", 0.9473, 0.8364, 0.5128], ["O", 0.0149, 0.3437, 0.9916], ["Be", 0.238, 0.0964, 0.5759], ["O", 0.6643, 0.1688, 0.6174], ["O", 0.6085, 0.0898, 0.8228], ["O", 0.4398, 0.0016, 0.7005], ["Si", 0.6737, 0.0721, 0.5207], ["O", 0.8753, 0.8466, 0.6242], ["O", 0.8683, 0.1663, 0.9801], ["O", 0.3876, 0.0839, 0.903], ["O", 0.3291, 0.1914, 0.5337], ["O", 0.7841, 0.3794, 0.0502], ["Si", 0.8768, 0.0111, 0.3765], ["Si", 0.8488, 0.9043, 0.7518], ["Be", 0.9669, 0.4316, 0.9022], ["Be", 0.7633, 0.2676, 0.2847], ["O", 0.0804, 0.3787, 0.2219], ["O", 0.2355, 0.8602, 0.3992], ["Si", 0.3381, 0.0114, 0.0101], ["Be", 0.6689, 0.3828, 0.3782], ["O", 0.7215, 0.8561, 0.7841], ["O", 0.1278, 0.7237, 0.8911], ["O", 0.4774, 0.7877, 0.6461], ["O", 0.231, 0.3373, 0.0833], ["Be", 0.9993, 0.2108, 0.9814], ["Si", 0.1418, 0.203, 0.7794], ["Be", 0.0853, 0.4095, 0.4511], ["O", 0.7744, 0.3053, 0.4085], ["O", 0.7862, 0.236, 0.791], ["O", 0.6434, 0.3256, 0.2596], ["O", 0.9476, 0.8577, 0.8342], ["Si", 0.5045, 0.9141, 0.6109], ["Be", 0.2964, 0.5299, 0.7019], ["Be", 0.0587, 0.5598, 0.7318], ["Si", 0.5174, 0.4721, 0.53], ["O", 0.2568, 0.5169, 0.9437], ["O", 0.944, 0.7047, 0.4885], ["O", 0.4046, 0.3521, 0.9162], ["Si", 0.4926, 0.9953, 0.3641], ["Be", 0.0104, 0.7481, 0.8117], ["O", 0.2543, 0.9629, 0.5894], ["O", 0.7307, 0.3916, 0.6431], ["Be", 0.7546, 0.5054, 0.5556], ["O", 0.7109, 0.762, 0.2071], ["Be", 0.3045, 0.8973, 0.4964], ["O", 0.2208, 0.2915, 0.8573], ["O", 0.3692, 0.6258, 0.7655], ["Be", 0.6419, 0.2984, 0.6062], ["Si", 0.7865, 0.2431, 0.0608], ["O", 0.6953, 0.7549, 0.9798], ["O", 0.1532, 0.0126, 0.2646], ["O", 0.51, 0.7434, 0.1045], ["O", 0.9654, 0.105, 0.3218], ["O", 0.2104, 0.375, 0.4808], ["Be", 0.1247, 0.4853, 0.2791], ["O", 0.5523, 0.9118, 0.269], ["Be", 0.8827, 0.1497, 0.8385], ["O", 0.1344, 0.1313, 0.4813], ["O", 0.5624, 0.4009, 0.0699], ["Be", 0.2802, 0.971, 0.7163], ["Be", 0.5259, 0.4231, 0.9342], ["O", 0.2269, 0.9317, 0.9718], ["O", 0.2905, 0.8474, 0.7797], ["O", 0.1677, 0.5173, 0.6651], ["Be", 0.2984, 0.4586, 0.4065], ["Si", 0.5684, 0.2828, 0.1443], ["O", 0.5434, 0.5455, 0.6446], ["O", 0.6341, 0.9529, 0.5816], ["O", 0.4365, 0.2181, 0.7351], ["O", 0.6566, 0.1957, 0.078], ["O", 0.3335, 0.3943, 0.6836], ["O", 0.6278, 0.3937, 0.8452], ["O", 0.0587, 0.173, 0.1156], ["O", 0.3331, 0.7294, 0.9663], ["O", 0.9817, 0.9366, 0.433], ["Be", 0.6851, 0.4573, 0.0726], ["O", 0.0541, 0.5202, 0.8596], ["Be", 0.078, 0.0463, 0.3837], ["Be", 0.4053, 0.7632, 0.756], ["Be", 0.3496, 0.1635, 0.2239], ["O", 0.6961, 0.5805, 0.1263], ["Be", 0.2273, 0.351, 0.2264], ["O", 0.326, 0.8493, 0.1997]]}, "structure_after_r2scan": {"lattice_angstrom": [[11.636, -0.125, -0.002], [-0.125, 11.502, -0.098], [-0.002, -0.098, 11.829]], "sites_fractional": [["O", 0.7824, 0.9625, 0.2917], ["O", 0.2108, 0.091, 0.7318], ["Be", 0.0687, 0.2274, 0.5447], ["O", 0.0575, 0.5255, 0.3903], ["O", 0.8059, 0.0707, 0.4819], ["O", 0.5091, 0.8121, 0.8657], ["O", 0.8661, 0.4905, 0.484], ["Be", 0.7147, 0.1285, 0.7515], ["Be", 0.7759, 0.6459, 0.2205], ["O", 0.9949, 0.3152, 0.4862], ["O", 0.8356, 0.0469, 0.7556], ["Be", 0.6501, 0.631, 0.6671], ["Be", 0.3685, 0.6027, 0.9142], ["O", 0.2848, 0.0952, 0.1107], ["Si", 0.6442, 0.7108, 0.0939], ["O", 0.2534, 0.473, 0.2886], ["Si", 0.6434, 0.7766, 0.8552], ["Be", 0.5154, 0.5759, 0.7921], ["O", 0.8437, 0.2237, 0.1911], ["Be", 0.1475, 0.5843, 0.9096], ["O", 0.0244, 0.1684, 0.8488], ["Si", 0.7494, 0.3773, 0.7903], ["O", 0.583, 0.0881, 0.4156], ["O", 0.4906, 0.5545, 0.9216], ["Be", 0.4082, 0.2652, 0.6108], ["O", 0.87, 0.6084, 0.2923], ["O", 0.116, 0.2753, 0.6633], ["O", 0.8564, 0.4494, 0.837], ["O", 0.4049, 0.5021, 0.4656], ["Be", 0.8756, 0.3564, 0.4683], ["Si", 0.9333, 0.5899, 0.4098], ["O", 0.3683, 0.0359, 0.3135], ["O", 0.5216, 0.3309, 0.5604], ["Be", 0.0892, 0.3288, 0.0995], ["O", 0.639, 0.484, 0.458], ["O", 0.2618, 0.2376, 0.2987], ["Be", 0.2498, 0.2333, 0.4334], ["Si", 0.4782, 0.0995, 0.7968], ["Be", 0.8857, 0.698, 0.6228], ["Be", 0.6838, 0.8862, 0.2576], ["O", 0.444, 0.9326, 0.0496], ["O", 0.7627, 0.6338, 0.608], ["Si", 0.2389, 0.8105, 0.9033], ["O", 0.4413, 0.9194, 0.4781], ["Be", 0.4512, 0.8569, 0.1652], ["Be", 0.9667, 0.1802, 0.2105], ["O", 0.9846, 0.6649, 0.7098], ["Be", 0.3667, 0.3151, 0.7924], ["Be", 0.1579, 0.0933, 0.1553], ["Be", 0.4531, 0.8038, 0.9877], ["O", 0.6338, 0.6524, 0.7918], ["Be", 0.2051, 0.3878, 0.6262], ["O", 0.4589, 0.2192, 0.187], ["Si", 0.2616, 0.9255, 0.2855], ["Si", 0.2744, 0.3757, 0.9621], ["Be", 0.9481, 0.8398, 0.51], ["O", 0.0159, 0.3448, 0.9925], ["Be", 0.2361, 0.092, 0.5734], ["O", 0.6649, 0.1691, 0.6191], ["O", 0.6096, 0.0898, 0.8217], ["O", 0.4402, 0.0008, 0.6969], ["Si", 0.6744, 0.0719, 0.521], ["O", 0.8815, 0.8503, 0.6231], ["O", 0.8658, 0.1635, 0.9789], ["O", 0.3892, 0.0831, 0.9023], ["O", 0.3285, 0.1886, 0.5339], ["O", 0.7854, 0.3788, 0.0489], ["Si", 0.8754, 0.0167, 0.3749], ["Si", 0.8539, 0.907, 0.7496], ["Be", 0.9673, 0.4312, 0.9022], ["Be", 0.7636, 0.2681, 0.2831], ["O", 0.0781, 0.3725, 0.2225], ["O", 0.2299, 0.8562, 0.3958], ["Si", 0.3398, 0.0141, 0.0109], ["Be", 0.6706, 0.3839, 0.378], ["O", 0.7263, 0.8566, 0.7821], ["O", 0.1274, 0.7219, 0.8894], ["O", 0.4771, 0.7835, 0.6457], ["O", 0.2322, 0.3379, 0.0847], ["Be", 0.9982, 0.2085, 0.9816], ["Si", 0.1397, 0.2003, 0.7785], ["Be", 0.0832, 0.4092, 0.4549], ["O", 0.7725, 0.3025, 0.4073], ["O", 0.7865, 0.2404, 0.7926], ["O", 0.6466, 0.3305, 0.2573], ["O", 0.9532, 0.8622, 0.8308], ["Si", 0.5033, 0.9112, 0.6079], ["Be", 0.2992, 0.5288, 0.702], ["Be", 0.0614, 0.5587, 0.728], ["Si", 0.5176, 0.4718, 0.5315], ["O", 0.2567, 0.5172, 0.9454], ["O", 0.9462, 0.706, 0.4878], ["O", 0.404, 0.3514, 0.9176], ["Si", 0.49, 0.9935, 0.3659], ["Be", 0.0129, 0.7493, 0.8092], ["O", 0.2511, 0.9568, 0.5876], ["O", 0.7317, 0.3949, 0.6466], ["Be", 0.7539, 0.5078, 0.5579], ["O", 0.7124, 0.7661, 0.2061], ["Be", 0.2999, 0.8904, 0.4938], ["O", 0.2207, 0.2893, 0.8575], ["O", 0.3723, 0.6237, 0.7694], ["Be", 0.6409, 0.2997, 0.6094], ["Si", 0.7866, 0.2412, 0.0615], ["O", 0.6988, 0.7622, 0.9802], ["O", 0.1509, 0.0089, 0.2613], ["O", 0.5121, 0.7452, 0.1009], ["O", 0.9671, 0.1113, 0.3214], ["O", 0.2085, 0.3735, 0.4823], ["Be", 0.1229, 0.4823, 0.2814], ["O", 0.5489, 0.9109, 0.2695], ["Be", 0.8812, 0.1523, 0.8382], ["O", 0.1333, 0.1288, 0.4805], ["O", 0.5633, 0.3998, 0.0689], ["Be", 0.2753, 0.9672, 0.7135], ["Be", 0.5256, 0.4239, 0.9358], ["O", 0.2265, 0.9326, 0.9723], ["O", 0.291, 0.8467, 0.78], ["O", 0.171, 0.5188, 0.6617], ["Be", 0.2967, 0.4591, 0.409], ["Si", 0.5693, 0.2829, 0.1447], ["O", 0.544, 0.5462, 0.6458], ["O", 0.6342, 0.9494, 0.5776], ["O", 0.4366, 0.2176, 0.7358], ["O", 0.6555, 0.1924, 0.0797], ["O", 0.3332, 0.3919, 0.6852], ["O", 0.6243, 0.3959, 0.8443], ["O", 0.0576, 0.1688, 0.1124], ["O", 0.3346, 0.7322, 0.9646], ["O", 0.9782, 0.9377, 0.4265], ["Be", 0.6876, 0.4573, 0.0704], ["O", 0.0585, 0.5135, 0.8517], ["Be", 0.0774, 0.0463, 0.3792], ["Be", 0.4074, 0.7627, 0.7566], ["Be", 0.3486, 0.163, 0.2266], ["O", 0.6992, 0.5833, 0.1211], ["Be", 0.2271, 0.3491, 0.2291], ["O", 0.3233, 0.8443, 0.1983]]}, "run_times": ["r²SCAN and HSE06 on the channel in our DFT code, 2 runs (3 to 12 atoms): 22 to 28 s each on 16 vCPUs (AMD EPYC, Intel Xeon).", "melt, quench and vibrations of the glass with PET-MAD, 6 runs (138 atoms): 3,272 to 3,628 s each on 4 vCPUs (AMD EPYC).", "r²SCAN relaxation of the glass in our DFT code, 6 runs (138 atoms): 117 to 315 s each on 16 vCPUs (AMD EPYC).", "levels of the glass in our DFT code, once with HSE06 and twice with dielectric-dependent PBE0, 6 runs (138 atoms): 166 to 280 s each on 16 vCPUs (AMD EPYC, Intel Xeon).", "melt and quench of the film with PET-MAD, 16 runs (159 atoms): 1,668 to 4,202 s each on 4 vCPUs (AMD EPYC, Intel Xeon).", "relaxation of the sheet on the film with PET-MAD and D3, 16 runs (195 atoms): 290 to 954 s each on 4 vCPUs (AMD EPYC, Intel Xeon).", "r²SCAN+rVV10 relaxation of the stack in our DFT code, 16 runs (195 atoms): 58 to 148 s each on 16 vCPUs (AMD EPYC, Intel Xeon)."]}